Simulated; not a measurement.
{"material": "amorphous Ni₅₃Fe₁₇Co₁₆B₁₄", "nominal_atomic_percent": {"B": 14.0, "Co": 16.0, "Fe": 17.0, "Ni": 53.0}, "how_its_cells_were_made": "The learned potential PET-OMat-S 1.0 cooled 4 melts of about 100 atoms (starting temperature 2700 to 3000 K) at 74 to 81 K/ps, with its pressure corrected to DFT's, to 45% of their starting temperature, and then to 300 K in a few ps. VASP, in r²SCAN at one k-point, with collinear spin from a ferromagnetic start, then relaxed each glass's atoms and volume at 0 K. So fast a quench leaves more disorder than a real glass has, and the composition may really crystallise or unmix.", "cell": "Number 3 of 4. One cell's values scatter about the glass's.", "atoms_in_the_cell": {"B": 14, "Co": 16, "Fe": 17, "Ni": 53}, "structure": {"method": "A learned potential's quench, relaxed in r²SCAN by VASP.", "cubic_cell_side_angstrom": 10.081, "positions_angstrom": {"B": [[9.81, 7.55, 8.63], [4.43, 6.28, 3.64], [1.93, 4.94, 3.97], [2.87, 1.29, 1.12], [1.06, 7.77, 4.92], [3.01, 5.48, 0.39], [5.87, 8.16, 8.88], [3.9, 6.99, 5.28], [9.3, 5.96, 2.47], [8.69, 9.05, 5.91], [2.6, 3.33, 4.35], [3.86, 0.45, 4.19], [8.91, 0.74, 6.48], [6.66, 1.33, 9.8]], "Co": [[5.83, 6.38, 5.23], [4.49, 8.52, 4.05], [1.24, 8.71, 8.18], [6.89, 4.29, 5.25], [7.51, 5.35, 1.81], [9.38, 5.62, 8.27], [0.92, 0.27, 1.94], [3.96, 6.85, 1.67], [6.98, 8.43, 4.45], [2.63, 8.27, 6.12], [2.12, 2.45, 8.74], [3.84, 4.93, 4.96], [2.78, 8.87, 1.98], [5.31, 8.09, 6.82], [8.77, 9.8, 2.27], [2.98, 3.31, 0.78]], "Fe": [[9.45, 3.16, 8.86], [4.25, 1.99, 7.66], [9.42, 4.07, 1.14], [7.1, 2.47, 3.67], [1.79, 6.42, 8.23], [1.9, 9.54, 4.01], [9.12, 5.05, 5.97], [6.07, 5.91, 8.1], [5.22, 4.73, 0.63], [5.84, 4.55, 3.25], [2.51, 6.98, 3.69], [3.61, 8.79, 8.26], [9.67, 6.42, 0.41], [6.17, 8.96, 2.19], [4.61, 2.64, 4.65], [7.58, 7.24, 6.64], [1.43, 5.69, 1.83]], "Ni": [[3.45, 4.58, 2.64], [0.92, 4.24, 7.43], [0.78, 3.68, 5.13], [0.42, 1.47, 4.19], [2.27, 0.01, 9.89], [7.86, 1.53, 8.06], [0.28, 6.07, 4.08], [5.89, 0.51, 4.17], [6.74, 1.02, 1.79], [8.82, 9.25, 7.88], [1.95, 7.56, 0.23], [0.85, 2.21, 0.64], [6.95, 9.87, 6.38], [7.19, 9.38, 0.05], [2.37, 0.53, 7.43], [10.02, 7.39, 6.53], [9.07, 2.05, 2.4], [7.61, 4.98, 9.65], [2.68, 1.81, 2.99], [4.52, 1.41, 10.03], [7.86, 7.38, 9.08], [4.14, 6.76, 9.35], [8.32, 0.48, 4.48], [6.17, 7.0, 0.51], [4.62, 8.97, 0.31], [7.61, 3.96, 7.47], [0.5, 1.96, 6.78], [4.4, 0.39, 2.25], [8.67, 1.2, 0.25], [3.89, 6.13, 7.04], [0.53, 7.89, 2.26], [6.32, 2.05, 6.2], [8.87, 4.13, 3.59], [0.28, 0.81, 8.78], [6.08, 6.85, 2.88], [1.05, 3.49, 2.75], [7.99, 6.28, 4.17], [4.98, 2.69, 2.09], [8.62, 2.61, 5.64], [1.28, 4.58, 9.75], [5.95, 3.11, 8.98], [9.38, 8.34, 4.22], [3.63, 4.4, 8.78], [0.53, 9.74, 5.99], [2.53, 1.47, 5.34], [7.16, 3.11, 0.97], [5.17, 4.08, 6.83], [9.8, 8.93, 0.13], [5.76, 0.08, 8.38], [2.85, 3.5, 6.52], [1.79, 5.91, 5.87], [4.47, 0.15, 6.13], [8.17, 7.64, 1.89]]}}, "density": {"method": "The volume that VASP's r²SCAN gave after the learned potential's quench.", "known_error": "Against 31 measured amorphous metals it was 3% high on average, and its root-mean-square error in a change was 9%.", "g_per_cm3": 8.35}}